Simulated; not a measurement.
{"material": "amorphous B₆₁Si₂₈Zr₁₁ oxide", "nominal_atomic_percent": {"B": 22.63, "O": 62.89, "Si": 10.39, "Zr": 4.08}, "how_its_cells_were_made": "The learned potential PET-MAD-S 1.6 cooled 6 melts of about 98 atoms (starting temperature 3700 to 4400 K) at 100 to 120 K/ps, with its pressure corrected to DFT's, to 45% of their starting temperature, and then to 300 K in a few ps. VASP, in r²SCAN+rVV10 without spin, then relaxed each glass's atoms and volume at 0 K. Springs kept the hot anions from pairing. So fast a quench leaves more disorder than a real glass has, and the composition may really crystallise or unmix.", "cell": "Number 6 of 6. One cell's values scatter about the glass's.", "atoms_in_the_cell": {"B": 22, "O": 63, "Si": 11, "Zr": 4}, "structure": {"method": "A learned potential's quench, last relaxed in r²SCAN+rVV10 by our DFT code.", "cubic_cell_side_angstrom": 10.981, "positions_angstrom": {"B": [[2.42, 9.15, 5.09], [1.41, 6.32, 3.81], [9.59, 4.83, 3.84], [8.61, 9.96, 8.98], [7.21, 5.2, 10.82], [7.37, 10.64, 5.63], [9.98, 4.37, 1.57], [2.71, 7.97, 9.65], [9.01, 3.43, 7.47], [5.88, 10.02, 7.32], [7.71, 8.69, 0.01], [0.44, 6.79, 6.02], [6.7, 5.6, 7.09], [1.41, 2.26, 6.81], [2.08, 6.48, 7.9], [2.95, 10.65, 1.81], [9.46, 9.97, 6.78], [3.85, 9.7, 6.67], [3.55, 5.7, 9.57], [9.0, 6.78, 10.23], [9.38, 1.14, 10.02], [5.36, 0.94, 8.75]], "O": [[2.92, 9.24, 10.01], [4.14, 10.8, 5.9], [10.79, 10.03, 6.66], [2.96, 4.42, 1.52], [7.76, 6.39, 7.49], [4.49, 7.62, 2.04], [8.9, 5.5, 4.78], [1.28, 2.73, 8.1], [6.76, 3.96, 10.45], [9.36, 0.11, 9.12], [9.11, 2.65, 6.39], [5.66, 9.78, 3.07], [6.82, 7.37, 3.21], [5.0, 2.26, 3.71], [4.76, 9.27, 7.6], [0.3, 4.51, 1.2], [10.75, 0.99, 4.71], [2.05, 6.88, 2.71], [1.57, 0.92, 6.6], [10.21, 7.02, 6.56], [4.27, 4.79, 10.22], [5.62, 2.25, 8.91], [8.71, 7.76, 0.16], [1.61, 0.52, 9.53], [9.69, 4.63, 7.6], [8.74, 10.65, 5.8], [10.29, 3.63, 4.11], [7.72, 9.51, 9.9], [9.14, 3.43, 1.11], [3.17, 0.31, 0.64], [7.41, 3.44, 3.98], [6.69, 8.83, 0.9], [6.6, 9.68, 6.2], [3.24, 0.24, 2.98], [9.49, 5.25, 2.54], [3.3, 8.54, 4.23], [10.43, 2.02, 9.93], [8.86, 1.34, 2.65], [6.24, 0.16, 8.01], [8.41, 1.22, 10.97], [9.76, 6.95, 9.11], [3.39, 6.92, 10.3], [5.62, 4.66, 2.71], [6.7, 2.38, 1.65], [2.7, 9.0, 6.43], [6.17, 5.78, 5.85], [1.4, 3.08, 5.68], [4.22, 0.41, 9.23], [1.47, 6.24, 6.72], [6.19, 4.63, 7.91], [8.15, 3.0, 8.46], [1.43, 9.96, 4.66], [6.95, 0.67, 4.85], [2.47, 9.34, 1.77], [1.4, 2.73, 2.77], [2.98, 5.55, 8.34], [0.7, 7.1, 4.68], [1.51, 4.99, 3.99], [1.87, 7.63, 8.62], [1.71, 2.77, 10.88], [8.77, 9.33, 7.77], [8.48, 5.53, 10.39], [6.4, 6.02, 0.52]], "Si": [[1.03, 2.04, 9.58], [9.36, 6.21, 7.69], [6.13, 3.11, 2.99], [3.03, 8.16, 2.68], [6.02, 8.43, 2.31], [2.98, 10.84, 10.08], [0.64, 0.01, 5.62], [0.97, 3.47, 4.17], [1.63, 3.55, 1.33], [6.68, 3.46, 8.92], [8.28, 2.08, 1.36]], "Zr": [[4.85, 0.32, 4.1], [8.9, 1.74, 4.62], [7.03, 5.62, 4.12], [4.51, 5.57, 1.08]]}}, "density": {"method": "The volume that VASP's r²SCAN+rVV10 gave after the learned potential's quench.", "known_error": "It was 4% from the measured density (root mean square) in 45 oxide glasses and dense films.", "g_per_cm3": 2.41}, "thermal_conductivity": {"method": "Calculated by the harmonic theory of Allen and Feldman, in r²SCAN+rVV10 without spin, by our plane-wave PAW DFT code. That relaxed the cell's atoms again at its volume, to 0.003 eV/Å, and found its force constants by perturbation theory, at 500 eV and Γ. They were interpolated to 4×4×4 wavevectors, with the long-ranged forces of the Born charges. A mode's diffusivity sums its couplings to the others by the heat flux, and we gave that sum's delta function a Gaussian's standard deviation of 1.7 meV, which is four spacings of the lower half of the modes. The modes have Bose–Einstein statistics, and the structure is frozen at every temperature. Anharmonicity, the long free paths of sound waves, any electrons' heat and a film's interfaces are left out.", "known_error": "It usually reads low, and it failed its check on films. For about 55 bulk oxide glasses at room temperature, it gave a median 0.8 of the measured value, and 0.65 to 1.1 for eight in ten. About a quarter of those were measured as diffusivities, which we multiplied by our own heat capacities. For 19 oxide and nitride films the median was 0.8 too, but that range was 0.5 to 1.6, and it predicted the changes between one laboratory's films no better than assuming none. In–Zn and In–Ga–Zn oxides read 0.45 to 0.75, and no oxide of Hf or Zr could be checked. Other temperatures are nearly unchecked, and the cold values can be much lower still, as Si₃N₄'s was at 100 K.", "at_300_k_w_per_m_k": 0.59, "along_x_y_and_z_at_300_k_w_per_m_k": [0.539, 0.531, 0.701], "by_temperature_w_per_m_k": {"100 K": 0.318, "150 K": 0.418, "200 K": 0.49, "250 K": 0.545, "300 K": 0.59, "400 K": 0.658, "500 K": 0.707, "600 K": 0.742}}, "dielectric_response": {"method": "Perturbation theory in r²SCAN+rVV10 by our DFT code, on a shifted 2×2×2 mesh, with the ions' part from the harmonic modes at Γ. One soft mode can dominate that part in a cell.", "known_error": "These weren't themselves checked against measurements. In 356 oxide cells both constants were a median 2% above those of a method in VASP, whose static constant erred by about 25% against measured oxides. That one was 1.6 to 1.8 times too high for five of nine films with much La or Zr, and only 0.4 to 0.6 of the four highest measured constants, those of Nb₂O₅, SrTa₂O₆, LaLuO₃ and a bismuth borate.", "electronic_dielectric_constant": 2.4, "static_dielectric_constant": 4.73, "mean_born_charges_e": {"B": 2.24, "O": -1.66, "Si": 3.41, "Zr": 4.4}}, "run_times": ["r²SCAN+rVV10 relaxation, perturbation theory with a field and Allen–Feldman sums in our DFT code (100 atoms): 394 s on 16 vCPUs (AMD EPYC)."]}